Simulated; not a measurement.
{"formula": "RbH2ICl8", "space_group": "P-1", "property": "effective masses", "method": {"name": "r²SCAN+rVV10 without spin–orbit coupling or phonons, as the bare bands' conductivity masses, averaged over each edge's carriers at 300 K", "program": "The DFT code and BoltzTraP2 26.3.1"}, "notes": ["A carrier's mass is the harmonic mean over directions.", "The distance to the next band is the least at one k-point, among the states within 0.1 eV of the edge.", "Spin–orbit coupling on its heavy atoms can change the masses markedly.", "Coordinates of k are in the reciprocal axes of the conventional cell.", "The remaining notes are on the crystal's structure and ground state.", "The gap of a halide in r²SCAN+rVV10 is typically 25 to 35% too narrow, by our tests.", "With spin–orbit coupling a gap in r²SCAN+rVV10 is usually too narrow, so it needn't be nearer the real one than the gap without."], "caution": "Some of these results are doubtful; see the notes after them.", "structure": {"cell": {"a": 6.273, "b": 6.209, "c": 9.021, "alpha": 78.26, "beta": 76.3, "gamma": 78.45}, "sites": [["Rb", "1a", 0, 0, 0], ["H", "2i", 0.2933, 0.5346, 0.7302], ["I", "1b", 0, 0, 0.5], ["Cl", "2i", 0.2582, 0.0859, 0.6429], ["Cl", "2i", 0.2209, 0.1724, 0.2505], ["Cl", "2i", 0.2435, 0.6349, 0.4744], ["Cl", "2i", 0.3004, 0.4815, 0.8764]], "relaxed_in": "r²SCAN+rVV10", "starting_structure": "a calculated one from the Alexandria database"}, "values": {"electron_mass_mₑ": 4.0, "electron_masses_by_direction_mₑ": {"at 4° from [1−10]": 1.9, "at 15° from [110]": 6.3, "at 6° from c": 12}, "electron_mass_within_layers_mₑ": 5.1, "electron_density_of_states_mass_mₑ": 6.1, "effective_density_of_conduction_states_at_300_K_per_cm3": 3.8e+20, "conduction_bottom_at": "zone-boundary point k = (0.5, 0, 0.5)", "distance_to_the_next_conduction_band_eV": 0.02, "hole_mass_mₑ": 5.3, "hole_masses_by_direction_mₑ": {"at 3° from [1−10]": 2.0, "at 5° from [110]": 17, "at 4° from the normal to the ab plane": 46}, "hole_mass_within_layers_mₑ": 8.3, "hole_density_of_states_mass_mₑ": 12, "effective_density_of_valence_states_at_300_K_per_cm3": 9.9e+20, "valence_top_at": "zone-boundary point k = (0, 0.5, 0)", "distance_to_the_next_valence_band_eV": 0.23}, "ground_state": {"method": "r²SCAN+rVV10", "program": "dft", "energy_above_hull_meV_per_atom": 32, "magnetic_order": "none"}, "notes_on_the_results": {"notes": ["HSE06 puts the conduction bottom at zone-boundary point k = (0.5, 0, 0), so the electrons' masses may differ from these.", "HSE06 puts the valence top at zone-boundary point k = (0.5, 0, 0), so the holes' masses may differ from these.", "The remaining notes are on the crystal's structure and ground state.", "The crystal's relaxation moved far from the starting structure."], "on_the_method": {"known_error": "We have no test on bands as narrow as its electrons' and holes', whose masses depend strongly on the functional, and whose real carriers often hop as small polarons."}}, "run_times": {"this_property": ["r²SCAN+rVV10 single point with band energies, 5 runs (12 atoms, 32 k-points): from 7 s (bands at 98 k-points) to 24 s (bands at 320 k-points) on 16 vCPUs, summing to 76 s.", "r²SCAN+rVV10 single point with band energies (12 atoms, 32 k-points, bands at 1 k-point): 20 s on 4 vCPUs (Intel Xeon).", "BoltzTraP2, band interpolation and Boltzmann transport (12 atoms, 6 bands, 631 irreducible k-points): 9 s on 4 vCPUs (AMD EPYC).", "Together these used 22 vCPU-minutes."]}}